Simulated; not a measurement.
{"film": "amorphous In–Si–Zn oxide (In:Si:Zn = 3:1:2)", "defect": "one added H", "series": "Added H atoms in amorphous In–Si–Zn oxide (In:Si:Zn = 3:1:2), from site to site", "method": "Plane-wave PAW DFT in our DFT code, at the one k-point (¼, ¼, ¼) and at the film's own fixed lattice. r²SCAN found the structures, with the middle of a smooth cutoff at 330 eV in the searches and then at 540 eV. HSE06, DD-PBE0 and HISS are single points at those structures, at 510 eV. DD-PBE0 has 1/ε∞ = 0.282 of exact exchange, by the film's calculated ε∞, and HISS is a double range-separated hybrid. An even number of electrons was relaxed without spin, and then tested for a lower magnetic state in r²SCAN, but in the hybrids only at saddles with a narrow gap. \"HSE06, relaxed\" is no single point, but has each structure converged again in HSE06. At each charge DFT relaxed starting structures about the site, and for a full shell that stayed there a learned potential proposed more. The lowest form at the site was taken, which needn't be the lowest in the cell. Where hops were searched, it then settled, step by step, into any lower minimum that it reaches with its electrons kept, either over less than 0.2 eV or, if that minimum is no hop away, by a way no higher than its lowest hop. Values are for the settled form unless they say otherwise. H was searched throughout one sphere, of radius 3.5 Å about an O, so its forms lie at different places. At +1 it's a hydroxyl. At −1 it was searched as H⁻ on metal, and separately as a hydroxyl beside two electrons that metals trap within 4.2 Å of the H, and a level takes the lower of those in each method unless it says otherwise. That second search mostly began by drawing two metals together as the O between them made way, or by making room for a lone pair on any Sn, Sb or Ge. It had no learned potential, hops or settling, so how fast its form arises is unknown, and charge 0 wasn't started from it. A formation energy has the Fermi level at the conduction edge, counts O from ½O₂ and H from ½H₂ at rest, and has Kumagai and Oba's correction for a charge's images. A level (q/q′) is the Fermi level at which those charges tie. Levels are counted from the same method's conduction edge in the perfect cell, with its atoms at rest, so a negative one is in the gap and a positive one in the band. That edge is at Γ, from a 2×2×2 mesh. Electrons that spread over more than a quarter of the atoms are the band's, and give no value. Atoms' shares and charges, lengths and harmonic wavenumbers are r²SCAN's. A free energy adds the ideal gas and three modes for each atom that comes or goes, and no other change in the film's vibrations or edges. To see whether the glass itself had relaxed, each full shell's form was undone, with any missing O put back in the best of up to 25 holes. A form one hop away wasn't, and may include such a gain. It's the end of one of the lowest few hops, and others may end lower. A metal counts as bonded to O and to H within 2.65 and 2.45 Å for In, 2.15 and 1.95 Å for Si and 2.5 and 2.25 Å for Zn. A bond to O is broken or made if it passes that by 0.15 Å on both sides. Coordinates are in Å from the O, the vacant site, the H or the middle of two H.", "film's_making": "The film is modelled by 6 cubic and periodic cells of 145 atoms, with no surface and no hydrogen of their own. They're fully oxidised (In at +3, Si at +4, Zn at +2), so no cation dopes them, and they have no carriers. A learned potential cooled each from a melt, at 30 K/ps from 1,900 to 700 K, at no pressure. Its cations began mixed at random, and cells so small can't show whether they would separate. r²SCAN relaxed the cells to zero pressure, though a cube keeps a shear stress, mostly of 1 to 2 GPa, and aged them: it put a vacancy (neutral, and +2) or a proton at each O, or a hydride beside each metal atom, relaxed, undid that and relaxed again, and kept forms that were over 0.04 eV lower with no O–O or metal–metal bond. A wider search can still find lower ones. A sputtered or ALD film isn't made so, and its structure may differ.", "known_errors": "A random sample of defects was repeated, across some tens of amorphous oxides of In or Sn with various other cations. At the same structures, 34 r²SCAN levels differed in VASP by 0.03 eV, and 70 formation energies by 0.05 (root mean squares; 2 and 4% of the gap). From each method's conduction edge, 136 levels lay on average 0.53 eV higher in r²SCAN than in the RPA with G₀W₀'s edge, and 0.38 higher in HSE06 (20 and 14% of G₀W₀'s gap). DD-PBE0's and HISS's differed from the RPA's by 2 and 4% of it (root mean squares), though their gaps are 19 and 23% wider. None of those was a one-electron level, or that of a hydroxyl's own search. At 16 sites in ten oxides with other cations than In, Ga and Zn, about 50% more starts were added to r²SCAN's search for a hydroxyl at −1. Fourteen kept their energy within 0.05 eV. One came out 0.09 eV higher, and one 0.74 lower, which lowers its level by about a third of r²SCAN's gap. The following tests are of the same methods in amorphous In–Ga–Zn oxides. At 34 sites r²SCAN's search was repeated with twice the effort and another seed. Of their 60 forms, 49 kept their energy within 0.05 eV. Seven came out lower, by up to 0.4 eV (about 30% of r²SCAN's gap), and four higher, by up to 0.75. Forms in five compositions were relaxed again in cells eight times as large, in r²SCAN at the lower cutoff and with no new search. Some bare vacancies then gave their electrons to the band, and fell by 0.4 to 1.5 eV (30% of r²SCAN's gap or more), so the small cell can hold forms that a film wouldn't. They were all three neutral ones whose filled level lay within 0.3 eV of the conduction edge, three of 13 from there to 0.7, and seven of nine at +1 within 0.6, but none of 13 deeper forms. With electrons kept at the defect, 39 levels moved by 0.05 eV (root mean square; 4% of that gap), and 81 formation energies by 0.06, but 20 others, in which more than five atoms move over 0.5 Å, by 0.18 (15%). Those tests were made before the hydroxyl was searched at −1. With about twice the starts its energy stayed within 0.05 eV at 17 of 24 sites, fell at six, by up to 0.3 eV (about 25% of r²SCAN's gap), and rose at one, by 0.4. A site then also starts from the whole cell's other minima, which lowered about one in eight, by a median of 0.3 eV and up to 1.2. Others may be missed by as much. In cells eight times as large, 20 forms with two electrons trapped beside one H were relaxed again too. Five of the nine whose filled level lay over r²SCAN's conduction edge or within 0.3 eV of it gave them to the band, but none of 11 deeper ones. With their electrons kept, their levels moved by 0.05 eV (root mean square; 3% of r²SCAN's gap). With the hydroxyl, 13 r²SCAN levels differed in VASP by 0.02 eV (2% of the gap), and 11 lay on average 0.57 eV over the RPA's, HSE06's 0.36 over, DD-PBE0's 0.04 under and HISS's 0.06 over (19, 12, 1 and 2% of G₀W₀'s gap). The correction for images puts its whole charge at the H, which by a model of two point charges lowers its level by about 0.02 eV.", "lab_check": "Nothing that this method gives for defects in this film has been checked against measurements. Against six measured amorphous oxides with Sn or Mg, HSE06's gaps were on average 31% too narrow, and HISS's and DD-PBE0's 12 and 15% off (root mean squares). What follows is of the same method in oxides of In, Ga and Zn alone. We found no measured thermodynamic level or formation energy of this defect in an amorphous film, so those and their trends with composition are unchecked. r²SCAN and HSE06 make H a shallow donor in crystalline ZnO, In₂O₃ and β-Ga₂O₃, as H or muonium is observed to be, while DD-PBE0 and HISS put its (+1/−1) level 0.3 eV under β-Ga₂O₃'s conduction edge. In dense amorphous InGaZnO₄ each method makes the lowest H⁺ stabler than the lowest H⁻ up to the conduction edge, in all eight cells, and in HSE06 no neutral atom was stable at any of 58 sites, as measured carriers and muons imply. A hydroxyl beside two trapped electrons, which was searched after that check, is stabler than the cell's lowest H⁺ at the edge in one of them in DD-PBE0 and HISS, and in none in r²SCAN or HSE06. With no bar set, H⁻'s filled level there (at the 50 or so sites where it stood out from the valence band) was on average 27% shallower in HSE06 than a measured state that grows with H but may be OH's, and 3 to 6% deeper in HISS and DD-PBE0. Five of hydrogen's harmonic wavenumbers in crystalline ZnO and In₂O₃ were 5.3% from measured ones in r²SCAN (root mean square, with the stretches' anharmonicity taken out), which just misses our bar of 5%. HSE06's gap of amorphous InGaZnO₄ is 21% under measured ones, and DD-PBE0's and HISS's are 8 to 9% over.", "cell": {"atoms": "In30 Si10 Zn20 O85", "side_Å": 12.18, "film's_density_g/cm³": 5.81}, "site": "cell 1, site 136, an O that was chosen at random, apart from its cell's others", "cell's_gap_eV": {"r²SCAN": 1.55, "HSE06": 2.65, "DD-PBE0": 3.65, "HISS": 3.57, "HSE06, relaxed": 2.72}, "calculated_static_permittivity_in_the_correction": 13.3, "charges": [{"charge": "+1", "starting_structures": "61, of which 16 went to another place or bonding", "hydrogen_is": "a hydroxyl", "hydrogen": [{"nearest_O_Å": 0.987, "next_O_Å": 1.81, "between_those_O_Å": 2.73, "nearest_O's_metals": "In at 2.12 Å (6 O), In at 2.15 Å (6 O), In at 2.38 Å (6 O)", "Bader_charge_e": 0.62}], "from_the_chosen_site_Å": 1.0, "film's_change": {"furthest_move": "O by 0.68 Å", "move_over_0.5_Å": "1 O", "bonds_broken": "1 In–O and 2 Zn–O", "bonds_made": "2 In–O and 1 Zn–O"}, "atoms_within_3.5_Å_xyz": "H 0.00 0.00 0.00; O -0.23 -0.95 0.15; O 0.36 1.44 -1.03; In 0.83 -2.03 -1.33; O 2.37 -0.81 -0.54; O 0.03 1.69 1.99; In -1.68 1.57 -1.30; O -2.53 0.76 0.56; In -2.24 -1.25 0.86; In 1.14 2.68 0.43; In 0.55 -1.89 2.19; O -1.22 -0.88 2.67; O -1.53 -0.27 -2.66; In 2.27 0.87 -1.97; O 1.67 -0.24 2.98; O 1.27 -0.76 -3.12; O 0.47 -3.39 0.41", "H's_wavenumbers_cm⁻¹": [3304, 1033, 874], "formation_energy_eV": {"r²SCAN": -1.28, "HSE06": -1.08, "DD-PBE0": -0.67, "HISS": -0.75, "HSE06, relaxed": -1.05}, "of_which_the_images'_correction_in_r²SCAN_eV": 0.08}, {"charge": "0", "searched_without": "any start from the hydroxyl beside trapped electrons, which with one electron may be a form too, and the lowest", "starting_structures": "3, of which 3 gave electrons to the conduction band", "no_form": "r²SCAN found none here, and the hybrids weren't tried."}, {"charge": "−1", "searched_as": "H⁻ on metal", "starting_structures": "45, of which 12 went to another place or bonding and 10 gave electrons to the conduction band", "hydrogen_is": "H on metal", "hydrogen": [{"nearest_O_Å": 2.267, "its_metals": "In at 1.73 Å (4 O), In at 2.28 Å (6 O), In at 2.39 Å (6 O)", "Bader_charge_e": -0.38}], "from_the_chosen_site_Å": 1.49, "film's_change": {"furthest_move": "Zn by 0.85 Å", "move_over_0.5_Å": "1 Zn and 1 O", "bonds_broken": "3 Zn–O", "bonds_made": "1 In–O, 1 Si–O and 2 Zn–O"}, "atoms_within_3.5_Å_xyz": "H 0.00 0.00 0.00; In 0.33 -0.75 1.53; O -1.24 0.13 -1.89; In -2.27 -0.21 -0.07; In 0.54 -0.93 -2.14; O 2.06 0.32 -1.36; O 0.24 -2.42 -0.61; O -1.59 0.28 1.92; O 1.51 0.85 2.33; O -0.14 2.71 1.16; O -2.68 1.81 -0.21; O 2.22 -1.75 1.62; O 0.24 2.68 -2.00; O -2.50 -2.32 0.49; Si 0.93 2.37 2.35", "H's_wavenumbers_cm⁻¹": [1798, 828, 622], "highest_filled_Kohn–Sham_level_with_over_8%_on_H,_where_near_or_over_the_valence_edge_eV": {"r²SCAN": -0.91, "HSE06": -1.79, "DD-PBE0": -2.76, "HISS": -2.6, "HSE06, relaxed": -1.88}, "formation_energy_eV": {"r²SCAN": 1.74, "HSE06": 1.52, "DD-PBE0": 1.07, "HISS": 1.1, "HSE06, relaxed": 1.49}, "of_which_the_images'_correction_in_r²SCAN_eV": 0.1, "to_add_for_a_free_energy_eV": {"for its H, against 0.05 bar of H₂": {"100 °C": 0.32}}}, {"charge": "−1", "searched_as": "a hydroxyl beside two trapped electrons", "starting_structures": "93, of which 63 gave electrons to the conduction band, 11 went to another place or bonding and 7 trapped their charge elsewhere in the film", "hydrogen_is": "a hydroxyl", "hydrogen": [{"nearest_O_Å": 0.977, "next_O_Å": 1.79, "between_those_O_Å": 2.53, "nearest_O's_metals": "Zn at 2.01 Å (5 O), Zn at 2.03 Å (5 O), In at 2.28 Å (6 O)", "Bader_charge_e": 0.59}], "trapped_electrons": {"of_the_highest_filled_level": "In with 3 O has 23% (and gains 0.81 e), Zn with 3 O has 16% (and gains 0.32 e)", "closest_of_those_metals": "In–Zn at 2.50 Å, against 3.01 in the perfect film"}, "from_the_chosen_site_Å": 3.45, "film's_change": {"furthest_move": "O by 3.78 Å", "move_over_0.5_Å": "3 O and 2 Zn", "bonds_broken": "4 In–O and 4 Zn–O", "bonds_made": "1 In–O, 1 Si–O and 2 Zn–O"}, "atoms_within_3.5_Å_xyz": "H 0.00 0.00 0.00; O 0.85 0.21 0.43; O -0.38 -1.20 -1.28; In 1.66 -1.45 -0.92; Zn 1.08 -0.93 2.08; Zn 1.97 1.57 -0.56; In -0.42 0.47 -2.65; O 1.75 0.28 -2.24; O -2.06 1.27 -1.61; O -0.78 -0.35 2.79; O 0.42 2.71 -1.03; In -1.42 2.58 -0.16; O -2.37 1.52 1.47; O -0.03 2.09 2.43; Si -1.37 1.17 2.72; In -1.63 -2.12 1.93; O 2.48 -1.95 1.00", "H's_wavenumbers_cm⁻¹": [3474, 1034, 810], "trapped_electrons'_Kohn–Sham_level_eV": {"r²SCAN": -0.5, "HSE06": -1.13, "DD-PBE0": -2.04, "HISS": -1.7, "HSE06, relaxed": -1.17}, "formation_energy_eV": {"r²SCAN": 1.35, "HSE06": 1.03, "DD-PBE0": 0.6, "HISS": 0.66, "HSE06, relaxed": 1.0}, "of_which_the_images'_correction_in_r²SCAN_eV": 0.08, "to_add_for_a_free_energy_eV": {"for its H, against 0.05 bar of H₂": {"100 °C": 0.45}}, "relaxed_at_+1,_in_r²SCAN_at_the_lower_cutoff": {"over_the_form_given_at_+1_eV": 1.67, "film's_furthest_atom_from_its_first_place_Å": 2.66}}], "level_(+1/−1)_from_the_conduction_edge_eV": {"r²SCAN": 1.31, "HSE06": 1.06, "DD-PBE0": 0.63, "HISS": 0.7, "HSE06, relaxed": 1.03}, "that_level_with_each_form_at_−1_eV": {"searched as H⁻ on metal": {"r²SCAN": 1.51, "HSE06": 1.3, "DD-PBE0": 0.87, "HISS": 0.92, "HSE06, relaxed": 1.27}, "searched as a hydroxyl beside two trapped electrons": {"r²SCAN": 1.31, "HSE06": 1.06, "DD-PBE0": 0.63, "HISS": 0.7, "HSE06, relaxed": 1.03}}, "stable_charge_at_the_conduction_edge,_before_any_hop": {"r²SCAN": "+1", "HSE06": "+1", "DD-PBE0": "+1", "HISS": "+1", "HSE06, relaxed": "+1"}, "those_methods_agree_on_it": true, "notes": ["In the second form at −1, the film doesn't go back once the defect is undone, but in r²SCAN stays 1.88 eV over where it began."], "note_on_the_runs": "A run of rough relaxations has up to four, with the time of all and the steps of the longest.", "run_times": ["rough r²SCAN relaxations of a search, in our DFT code, 60 runs (145 to 146 atoms): 52 to 2,420 s each on 4 vCPUs (AMD EPYC, Intel Xeon).", "relaxations with a learned potential, and not DFT, 2 runs (146 atoms): 3 to 6 s each on one shared H100.", "r²SCAN relaxation and single point, in our DFT code, 7 runs (145 to 146 atoms): 111 to 215 s each on 8 vCPUs (AMD EPYC).", "single points in HSE06, DD-PBE0, HISS, with the search for lower states, in our DFT code, 2 runs (146 atoms): 547 to 793 s each on 16 vCPUs (AMD EPYC, Intel Xeon).", "HSE06 relaxation and single point, in our DFT code, 2 runs (146 atoms): 283 to 1,285 s each on 16 vCPUs (AMD EPYC, Intel Xeon).", "r²SCAN force constants by finite differences, in our DFT code, 3 runs (146 atoms): 183 to 467 s each on 8 vCPUs (AMD EPYC, Intel Xeon).", "the molecule H₂ in each method, in our DFT code (2 atoms): 59 s on one H200.", "single points in HSE06, DD-PBE0, HISS, with the search for lower states, in our DFT code, 2 runs (145 to 146 atoms): 47 to 54 s each on one H100.", "HSE06 relaxation and single point, in our DFT code, 2 runs (145 to 146 atoms): 20 to 39 s each on one H100.", "single points in r²SCAN, HSE06, DD-PBE0, HISS, with the search for lower states, in our DFT code (145 atoms): 98 s on one H100.", "single points in HSE06, with the search for lower states, in our DFT code (145 atoms): 28 s on one H100."]}